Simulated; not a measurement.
{"formula": "ErS2", "space_group": "P2_1/c", "property": "dielectric response", "method": {"name": "r²SCAN perturbation theory, at 0 K", "program": "our DFT code", "known_error": "In our tests against measurements, in r²SCAN, electronic permittivities of main-group and closed-shell compounds were typically 4% too high (65 crystals), and static ones from 20 to 40 were 16% off (20, mostly measured at room temperature), but no tested crystal had 4f in the core without being an oxide."}, "notes": ["In our tests on crystals that have gaps under 1.5 eV and no Pb or Bi, the electronic permittivity was up to 40% off.", "The indices and the reflectance, at normal incidence, hold well below the gap and above the vibrations, and the polarisability is by Clausius and Mossotti's relation. A single permittivity is a mean over directions, and the single index and the reflectance follow from the mean electronic permittivity. The principal indices are listed lowest first, and the birefringence is their spread.", "Tensors have x along a and y in the plane of a and b, and a Born tensor is that of the atom at its site's listed position, with a row for each direction of the field. An element's sites are numbered in the structure's order.", "The listed frequencies are harmonic, at Γ and transverse, with each degenerate set given once. Stability away from Γ wasn't calculated.", "The remaining notes are on the crystal's structure and ground state.", "A real form can lie above another if it is made at high pressure or temperature. DFT can also misrank two forms, as r²SCAN puts rutile above anatase, and hcp Co above bcc.", "Er is calculated as trivalent, with its 4f electrons held in the core, so their moment and levels are left out. Its PAW file is pslibrary's, regenerated with an added f projector that was set by agreement with VASP."], "caution": "Some of these results are doubtful; see the notes after them.", "values": {"static_permittivity": 21.5, "electronic_permittivity": 8.9, "ionic_permittivity": 12.6, "refractive_index": 2.98, "principal_refractive_indices": [2.689, 2.957, 3.274], "birefringence": 0.585, "reflectance_below_the_gap": 0.248, "electronic_polarisability_Å3_per_formula_unit": 10.1, "static_permittivity_tensor": [[16.4, 0, -0.7], [0, 21.9, 0], [-0.7, 0, 26.2]], "electronic_permittivity_tensor": [[7.23, 0, 0.06], [0, 8.74, 0], [0.06, 0, 10.7]], "born_charges_e": [{"site": "Er", "mean": 3.96, "tensor": [[4.12, 0.29, 0.11], [0.09, 3.86, 0.3], [0.11, 0, 3.91]]}, {"site": "S1", "mean": -2.56, "tensor": [[-2.16, -0.04, -0.01], [0.09, -2.7, -0.08], [-0.04, -0.18, -2.81]]}, {"site": "S2", "mean": -1.41, "tensor": [[-1.96, -0.27, -0.1], [-0.21, -1.16, -1.23], [-0.07, -1.59, -1.1]]}], "infrared_active_frequencies_cm-1": [74, 81, 118, 131, 142, 147, 160, 161, 193, 205, 230, 252, 253, 290, 310], "permittivity_that_each_adds": [0.17, 0.48, 2.4, 1.2, 0.41, 1.65, 1.33, 1.52, 0.02, 2.04, 0.56, 0.17, 0.62, 0.02, 0.03], "other_optical_frequencies_cm-1": [63, 66, 80, 91, 139, 146, 188, 217, 242, 264, 276, 279, 286, 308, 323, 326, 381, 400], "highest_polar_longitudinal_frequency_cm-1": 314}, "structure": {"cell": {"a": 7.81, "b": 3.86, "c": 7.78, "beta": 90.14}, "sites": [["Er", "4e", 0.2251, 0.2115, 0.3707], ["S", "4e", 0.1308, 0.7379, 0.1257], ["S", "4e", 0.4964, 0.6629, 0.3883]], "relaxed_in": "r²SCAN", "starting_structure": "a calculated one from the Materials Project"}, "ground_state": {"method": "r²SCAN", "program": "our DFT code", "energy_above_hull_meV_per_atom": 29, "magnetic_order_without_4f_moments": "none"}, "notes_on_the_results": {"notes": ["The k-mesh may be coarse for the vibrations. It wasn't refined further, since a small error in their forces would change the static permittivity by under 4%.", "Of the 12.6 that the ions add to the mean permittivity, 2.40 comes from the vibration at 118 cm⁻¹ (kinetic energy 84% S and 16% Er), 2.04 from that at 205 cm⁻¹ (77% S and 23% Er) and 1.65 from that at 147 cm⁻¹ (92% S). The lowest vibration that adds 0.1 or more is at 74 cm⁻¹ (94% Er), and adds 0.17. The polar vibrations' mean frequency, weighted by what each adds and taken over inverse squares, is 142 cm⁻¹.", "The lowest optical vibration's kinetic energy is 97% Er, and the highest one's 100% S.", "The structure's symmetry forbids piezoelectricity.", "The remaining notes are on the crystal's structure and ground state.", "Another structure of this formula, one from OQMD in space group C2/m, lies 21 meV per atom below the crystal.", "At its size, the gap in r²SCAN is typically 20 to 40% too narrow, by our tests, and can be under half the real one."]}, "run_times": {"this_property": ["Our DFT code, r²SCAN DFPT Γ-point phonons, permittivity and Born charges with their ground state (12 atoms, 72 k-points, 96-point k-mesh for the field's response in a reduced basis, 960-point k-mesh for the sum of the electric susceptibility): 3.5 min on 16 vCPUs (AMD EPYC)."]}}